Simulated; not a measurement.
{"formula": "BaZn", "space_group": "Pm-3m", "property": "relaxed structure and formation energy", "method": {"name": "r²SCAN", "program": "dft", "known_error": "On alloys and other crystals with few anions or none in our tests, it missed measured formation enthalpies by 0.05 eV per atom and volumes by 1.5% on average. Its competing phases and elements may have used any of our builds. Put on one zero, their energies agreed within 0.13 meV per atom in nine of ten, but about one magnetic run in fifty ended in another state."}, "notes": ["A learned potential took the relaxation's first steps, and DFT finished it. No distortion of lower symmetry was looked for, except any that an order of spins or orbitals brings, so the crystal may be unstable against one.", "The hull is built from a list of measured and predicted phases of these elements, in the same method. Most of those were relaxed by a learned potential and then loosely by DFT, which in a few left the potential's cell as it was.", "The states at the Fermi level are averaged over about 0.1 eV.", "The formation energy is relative to bcc Ba and hcp Zn.", "A real form can lie above another if it is made at high pressure or temperature. DFT can also misrank two forms, as r²SCAN puts rutile above anatase, and hcp Co above bcc."], "values": {"formation_energy_eV_per_atom": -0.159, "energy_above_hull_meV_per_atom": 31, "cohesive_energy_eV_per_atom": 1.91, "band_gap_eV": 0.0, "states_at_fermi_level_per_eV_per_atom": 0.72, "unenhanced_sommerfeld_coefficient_mJ_per_K2_per_mol_of_atoms": 1.7, "density_g_per_cm3": 4.96, "volume_Å3_per_atom": 33.95, "magnetic_order": "none", "dimensions_of_bonding": 3, "is_polar": false, "nearest_neighbours_Å": {"Ba–Zn": 3.53}, "neighbours": {"Ba": "8 Zn at 3.53 Å and 6 Ba at 4.08 Å", "Zn": "8 Ba at 3.53 Å [cube]"}, "lowest_mixture_of_other_formulas": [{"formula": "Ba2Zn3", "space_group": "Immm", "share_of_atoms": 0.625, "formation_energy_eV_per_atom": -0.215, "structure_is_from": "Alexandria"}, {"formula": "Ba2Zn", "space_group": "I4/mmm", "share_of_atoms": 0.375, "formation_energy_eV_per_atom": -0.149, "structure_is_from": "the Materials Project"}], "energy_above_that_mixture_meV_per_atom": 31}, "structure": {"cell": {"a": 4.08}, "sites": [["Ba", "1a", 0, 0, 0], ["Zn", "1b", 0.5, 0.5, 0.5]], "relaxed_in": "r²SCAN", "before_relaxation": {"source": "a calculated one from the Open Quantum Materials Database", "space_group": "Pmma", "cell": {"a": 5.803, "b": 4, "c": 5.819}, "sites": [["Ba", "2e", 0.25, 0, 0.2458], ["Zn", "2f", 0.25, 0.5, 0.7399]]}}, "notes_on_the_results": {"notes": ["The crystal's relaxation began in space group Pmma with 4 atoms in the primitive cell, and ended within 0.03 Å of the higher symmetry of space group Pm-3m.", "Another structure of this formula, one built by analogy with a form of SrZn, in space group Pnma, lies 19 meV per atom below the crystal. That structure has a formation energy of −0.178 eV per atom and 34.9 Å³ per atom, and is listed with 8 atoms in its primitive cell. On its own mesh of k-points, that structure's gap is zero in r²SCAN.", "The relaxed crystal is itself among the listed phases, one from the Materials Project, and the Materials Project or the COD lists a sample in that entry's space group, which needn't be the relaxed crystal's.", "No lower state came from starting with parallel or opposed spins."]}, "run_times": {"relaxation_and_ground_state": ["The learned potential PET-MAD, first guess at the structure, which DFT may not use (4 atoms): 14 s on 4 vCPUs (AMD EPYC).", "r²SCAN single point, 19 runs: from 3 s (4 atoms, 250 k-points, light settings) to 21 s (8 atoms, 108 k-points, spin-polarised, light settings) on 4 vCPUs, summing to 3.3 min.", "r²SCAN relaxation, 3 runs: from 8 s (2 atoms, 1,372 k-points, 3 steps) to 24 s (4 atoms, 280 k-points, 6 steps) on 4 vCPUs (Intel Xeon), summing to 48 s.", "r²SCAN relaxation (4 atoms, 1,536 k-points, 4 steps): 21 s on 16 vCPUs (Intel Xeon).", "r²SCAN single point with band energies (2 atoms, 686 k-points, bands at 140 k-points): 10 s on 4 vCPUs (Intel Xeon).", "Together these used 23 vCPU-minutes."]}}